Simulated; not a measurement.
{"formula": "TbScO3", "space_group": "Pnma", "property": "an insulator's quasiparticle gap, as photoemission measures it", "method": {"name": "G₀W₀, starting from the crystal as relaxed in r²SCAN", "program": "dft", "settings": {"start": "r²SCAN"}, "as_run": ["G₀W₀ from r²SCAN, by the DFT code, on the structure that r²SCAN relaxed in the DFT code, with the screening's full dependence on frequency and without spin–orbit coupling or phonons."], "by_quantity": ["band gap, least direct gap: G₀W₀ from r²SCAN"], "in_general": "One step of many-body perturbation theory corrects a starting functional's band edges for screened exchange and correlation. Excitons, phonons and spin–orbit coupling, which usually lower absorption edges, are left out. Started from r²SCAN it averaged 0.1 eV above 24 simple solids' measured gaps, and started from HSE06 0.3, scattering by 0.2. From r²SCAN, shallow filled d levels left gaps too narrow, by 1.4 eV in CuCl and 0.5 in ZnO, probably partly because our basis is incomplete. The DFT code calculates the quasiparticle levels. Our own scripts extrapolate them in plane waves and k-points, interpolate the corrections onto the crystal's denser bands, and for heavy atoms may estimate spin–orbit coupling from its effect in r²SCAN.", "caveats": ["Our PAW files hold the 4f electrons of Tb in the core, as those of a trivalent ion, so its 4f moments and levels are left out unless a method treats that shell by name."]}, "notes": ["G₀W₀ from r²SCAN, by the DFT code, on the structure that r²SCAN relaxed in the DFT code, with the screening's full dependence on frequency and without spin–orbit coupling or phonons.", "The 4f electrons of Tb are held in the core, so this is the gap between the other bands, and any 4f level inside it is missed. There is no harder PAW file with that core, so every run has the usual one for Tb."], "structure": {"cell": {"a": 5.726, "b": 7.915, "c": 5.434}, "sites": [["Tb", "4c", 0.063, 0.25, 0.4802], ["Sc", "4a", 0, 0, 0], ["O", "4c", 0.4464, 0.25, 0.627], ["O", "8d", 0.1945, 0.5664, 0.6919]], "relaxed_in": "r²SCAN", "starting_structure": "a measured one from the Crystallography Open Database"}, "values": {"band_gap_by_G₀W₀_from_r²SCAN_in_eV": 7.16, "least_direct_gap_by_G₀W₀_from_r²SCAN_in_eV": 7.16, "excess_of_the_least_direct_gap_over_the_band_gap_by_G₀W₀_from_r²SCAN_in_eV": 0}, "notes_on_the_results": {"notes": ["Band gap by G₀W₀: 7.16 eV, direct, at Γ. Other k-points, in another valley or along a flat band, lie so near an edge in energy that whether the gap is direct is too close to tell. Taken at face value, the conduction band is 0.03 eV higher at the zone-boundary point k = (0.5, 0, 0.5) than at Γ. Here k is in the reciprocal axes of the conventional cell.", "In r²SCAN, G₀W₀'s two edge states lie 5.07 eV apart. With bare exact exchange in place of r²SCAN's exchange and correlation they would lie 16.9 eV apart, so screening takes back 9.7 eV. The quasiparticles' weights Z are 0.77 at the top and 0.80 at the bottom.", "Convergence: 32 k-points, with the screening and the empty bands cut off at 100 eV, give an unconverged 6.91 eV. Extrapolating the mesh, from 16 and 32 points, changes that by 0.00 eV. Extrapolating the basis, by runs with harder PAW files and cutoffs of up to 260 eV on a coarser mesh, and by a remainder that is fitted to higher cutoffs in small cells, changes it by +0.25 eV. The numerical error is about ±0.07 eV, mostly from the basis."], "on_the_method": {"caveats": ["The numerical error is about ±0.07 eV, mostly from the basis."], "uncertainty_of_the_calculation": {"band gap": "0.07 eV"}}}, "run_times": {"this_calculation": ["G₀W₀@r²SCAN quasiparticle energies with their ground state, 4 runs (20 atoms): from 10 s (2 k-points, 639 bands, 100 eV screening cutoff) to 70 s (16 k-points, 639 bands, 100 eV screening cutoff) on 4 vCPUs (AMD EPYC), summing to 2.1 min.", "G₀W₀@r²SCAN quasiparticle energies with their ground state, 2 runs (20 atoms): 29 s (2 k-points, 2,424 bands, 260 eV screening cutoff) and 69 s (32 k-points, 639 bands, 100 eV screening cutoff) on 16 vCPUs (AMD EPYC).", "r²SCAN single point with band energies (20 atoms, 36 k-points, bands at 6 k-points): 8 s on 4 vCPUs (AMD EPYC).", "Together these used 35 vCPU-minutes."]}}